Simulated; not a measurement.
{"formula": "Mg2Co3Zn", "space_group": "R-3m", "property": "magnetic ground state among collinear orders", "method": {"name": "r²SCAN", "program": "dft", "known_error": "On metals of V to Ni other than oxides and halides in our tests, it told rightly whether a magnet has a net moment or is an antiferromagnet in 82 of 96, made strong magnets' net moments 14% too large on average, and gave moments to 13 of 22 that have no magnetic order. Its competing phases and elements may have used any of our builds. Put on one zero, their energies agreed within 0.13 meV per atom in nine of ten, but about one magnetic run in fifty ended in another state."}, "notes": ["The moments are spins alone, and a site's is that within a sphere whose radius is about 0.4 of its atom's shortest bond.", "Moments that are too large can reverse the polarisation's sign, as they do in iron.", "In our tests r²SCAN made most magnetic metals' net moments too large, a few by over half. A weak moment can be several times too large, and even a large one may not be real."], "caution": "Some of these results are doubtful; see the notes after them.", "structure": {"cell": {"a": 4.837, "c": 12.286}, "sites": [["Mg", "6c", 0, 0, 0.3792], ["Co", "9d", 0.5, 0, 0.5], ["Zn", "3a", 0, 0, 0]], "relaxed_in": "r²SCAN", "starting_structure": "a calculated one from the Alexandria database"}, "values": {"magnetic_order": "ferromagnetic", "kind_of_order_is_decided_in_this_method": true, "net_moment_μB_per_formula_unit": 4.18, "magnetisation_T": 0.59, "site_moments_μB": {"Mg": -0.09, "Co": 1.65, "Zn": -0.05}, "spin_polarisation_at_fermi_level_percent": -37, "list_of_orders": [{"order": "parallel spins", "energy_meV_per_magnetic_atom": 0}, {"order": "spins opposed in none of the Co–Co pairs at 2.42 Å and half at 4.32 Å", "energy_meV_per_magnetic_atom": 9.3}, {"order": "spins opposed in none of the Co–Co pairs at 2.42 Å and all at 4.32 Å", "energy_meV_per_magnetic_atom": 27}, {"order": "spins opposed in 1/3 of the Co–Co pairs at 2.42 Å and 1/3 at 4.32 Å", "energy_meV_per_magnetic_atom": 102}]}, "ground_state": {"method": "r²SCAN", "program": "dft", "energy_above_hull_meV_per_atom": 0}, "notes_on_the_results": {"notes": ["By their coarse meshes of k-points, the list's energies can be several meV off.", "The polarisation is averaged over about 0.1 eV, and is negative since it favours the minority spin.", "This is the lowest state found from ten collinear starts. The list's distances and energies, per Co, are from rougher runs with fewer k-points, on the structure relaxed from parallel spins. With the two compared states relaxed and with the full k-points, the best other state lies 6.9 meV per Co higher. The best other state turns over less often than the simplest orders do, as with two layers up and two down, or unevenly, as with one spin in four. Against parallel spins, the lowest of the simplest lies at +28 meV per Co with the full k-points. The list leaves out further states, from +107 up."]}}